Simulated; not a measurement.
{"material": "Ge₀.₉₆₈₇₅Sn₀.₀₃₁₂₅/Si₀.₃₄₃₇₅Ge₀.₆₅₆₂₅ on Ge(001)", "family": "junctions of silicon, germanium and tin", "design": {"substrate": "Ge", "face": "001", "first": "Ge0.96875Sn0.03125", "second": "Si0.34375Ge0.65625"}, "junction": "Ge₀.₉₆₈₇₅Sn₀.₀₃₁₂₅/Si₀.₃₄₃₇₅Ge₀.₆₅₆₂₅ on Ge(001)", "substrate": "Ge", "face": "001", "method": "VASP. Each layer is strained to the substrate's lattice and relaxed in r²SCAN+rVV10. Its band edges are HSE06's, plus the shift that spin–orbit coupling gives the valence edge in r²SCAN. A superlattice of the two, relaxed in r²SCAN, lines them up. An alloy's conduction edge is the centre of its lowest unfolded valley. Its valence edge comes from the centre of its cell's three top levels, split again by the standard three-band formula, with its parents' calculated splitting under this strain and the cell's own strength of spin–orbit coupling.", "check_against_measurements": {"summary": "Against 19 measured junctions on (001), the barrier for holes missed by 0.10 eV on average, which passed narrowly. Most were measured by only one laboratory each, 17 have pure silicon as one side, and only three differ in tin, by up to 10%. The four barriers for electrons all join silicon to alloys with at most 35% germanium, so those in germanium-rich or tin alloys are unchecked, as are junctions of germanium with its tin alloys, the (110) face and the gaps.", "properties": {"barrier for holes": {"bar": "met", "least_change_taken_as_resolved": "0.2 eV"}, "barrier for electrons": {"bar": "missed, with only four measured junctions against the six needed, though those were 0.05 eV off on average", "least_change_taken_as_resolved": "0.2 eV"}}}, "limits": "The atoms are at rest and the interfaces abrupt. Each layer is taken as coherent and uniform, whether or not it could be grown so. This method's gaps are mostly too small, by up to about 0.3 eV in cubic III–V compounds, 0.5 in cubic II–VI ones and 0.9 in ZnO, so it can close a narrow gap that is really open. Against the centre of the top levels in cells of 256 atoms, in r²SCAN without spin–orbit coupling, an alloy's valence edge was mostly within 0.04 eV, but up to 0.12 too low in alloys of very unlike anions, whose highest, partly localised level lay up to 0.18 above it. The small cell also mixes the valleys, so the conduction edge can lie 0.3 eV above the cell's lowest level, and is then uncertain by about 0.1.", "definition": "A barrier is the step in energy that a carrier meets in passing from the first layer into the second, as the mean of the superlattice's two interfaces. For electrons it is the second layer's conduction edge less the first's, and for holes the first layer's valence edge less the second's.", "barriers_eV": {"HSE06": {"electrons": -0.145, "holes": 0.201}, "HSE06 with spin–orbit coupling": {"electrons": -0.145, "holes": 0.269}}, "alignment_as_calculated": "of type II, with electrons in the second layer and holes in the first, whose edges lie 0.47 eV apart, though its smaller barrier is near enough to zero for the method's error to change the type", "first_layer": {"material": "Ge0.96875Sn0.03125", "cell": "one special quasirandom structure of 32 atoms", "unstrained_a_by_Vegards_law_A": 5.678, "mean_strain_in_plane_percent": -0.49, "strain_along_growth_axis_percent": 0.44, "mean_tensile_stress_in_plane_GPa": -0.8, "mean_bond_lengths_A": {"Ge–Ge": 2.447, "Ge–Sn": 2.568}, "band_gap_eV": {"HSE06": 0.716, "HSE06 with spin–orbit coupling": 0.614}, "HSE06_valleys_above_conduction_edge_eV": {"L": [0.0, 0.0, 0.0, 0.0], "Γ": [0.02], "Δ": [0.24, 0.24, 0.32], "X": [0.41, 0.41, 0.48]}, "splitting_of_top_two_valence_bands_from_its_parents_under_this_strain_eV": 0.046, "small_cells_own_highest_level_above_the_valence_edge_eV": 0.006, "structure_before_relaxing": {"cell_A": [[7.99, 0.0, 0.0], [0.0, 7.99, 0.0], [0.0, 0.0, 11.409]], "symbols": ["Ge", "Ge", "Ge", "Ge", "Ge", "Ge", "Ge", "Ge", "Ge", "Ge", "Ge", "Ge", "Ge", "Ge", "Ge", "Ge", "Ge", "Ge", "Ge", "Ge", "Ge", "Ge", "Ge", "Ge", "Ge", "Ge", "Ge", "Ge", "Ge", "Sn", "Ge", "Ge"], "positions_A": [[0.0, 0.0, 0.713], [1.998, 0.0, 2.139], [1.998, 1.998, 3.565], [0.0, 1.998, 4.991], [0.0, 0.0, 6.418], [1.998, 0.0, 7.844], [1.998, 1.998, 9.27], [0.0, 1.998, 10.696], [0.0, 3.995, 0.713], [1.998, 3.995, 2.139], [1.998, 5.993, 3.565], [0.0, 5.993, 4.991], [0.0, 3.995, 6.418], [1.998, 3.995, 7.844], [1.998, 5.993, 9.27], [0.0, 5.993, 10.696], [3.995, 0.0, 0.713], [5.993, 0.0, 2.139], [5.993, 1.998, 3.565], [3.995, 1.998, 4.991], [3.995, 0.0, 6.418], [5.993, 0.0, 7.844], [5.993, 1.998, 9.27], [3.995, 1.998, 10.696], [3.995, 3.995, 0.713], [5.993, 3.995, 2.139], [5.993, 5.993, 3.565], [3.995, 5.993, 4.991], [3.995, 3.995, 6.418], [5.993, 3.995, 7.844], [5.993, 5.993, 9.27], [3.995, 5.993, 10.696]]}, "structure_after_relaxing": {"cell_A": [[7.99, 0.0, 0.0], [0.0, 7.99, 0.0], [0.0, 0.0, 11.406]], "symbols": ["Ge", "Ge", "Ge", "Ge", "Ge", "Ge", "Ge", "Ge", "Ge", "Ge", "Ge", "Ge", "Ge", "Ge", "Ge", "Ge", "Ge", "Ge", "Ge", "Ge", "Ge", "Ge", "Ge", "Ge", "Ge", "Ge", "Ge", "Ge", "Ge", "Sn", "Ge", "Ge"], "positions_A": [[0.017, 0.0, 0.736], [1.998, -0.0, 2.139], [1.998, 1.981, 3.542], [0.016, 1.981, 4.967], [0.001, 0.0, 6.42], [1.998, 0.0, 7.842], [1.998, 1.997, 9.264], [0.016, 1.981, 10.717], [0.0, 3.995, 0.714], [1.998, 3.995, 2.138], [1.998, 6.009, 3.542], [0.016, 6.009, 4.967], [0.085, 3.995, 6.338], [1.998, 3.995, 7.833], [1.998, 5.993, 9.264], [0.016, 6.009, 10.717], [3.978, -0.0, 0.735], [5.993, 0.0, 2.139], [5.993, 1.997, 3.564], [3.979, 1.981, 4.967], [3.995, 0.0, 6.42], [5.993, -0.0, 7.851], [5.993, 1.913, 9.345], [3.979, 1.981, 10.717], [3.995, 3.995, 0.714], [5.993, 3.995, 2.139], [5.993, 5.993, 3.564], [3.979, 6.009, 4.967], [3.911, 3.995, 6.338], [5.993, 3.995, 7.842], [5.993, 6.077, 9.345], [3.979, 6.009, 10.717]]}}, "second_layer": {"material": "Si0.34375Ge0.65625", "cell": "one special quasirandom structure of 32 atoms", "unstrained_a_by_Vegards_law_A": 5.575, "mean_strain_in_plane_percent": 1.35, "strain_along_growth_axis_percent": -1.18, "mean_tensile_stress_in_plane_GPa": 2.2, "mean_bond_lengths_A": {"Ge–Ge": 2.452, "Si–Ge": 2.415, "Si–Si": 2.376}, "band_gap_eV": {"HSE06": 0.772, "HSE06 with spin–orbit coupling": 0.737}, "HSE06_valleys_above_conduction_edge_eV": {"Δ": [0.27, 0.26, 0.0], "X": [0.38, 0.38, 0.14], "L": [0.29, 0.27, 0.27, 0.29], "Γ": [0.93]}, "splitting_of_top_two_valence_bands_from_its_parents_under_this_strain_eV": 0.14, "small_cells_own_highest_level_above_the_valence_edge_eV": -0.0, "structure_before_relaxing": {"cell_A": [[7.99, 0.0, 0.0], [0.0, 7.99, 0.0], [0.0, 0.0, 11.011]], "symbols": ["Ge", "Ge", "Ge", "Si", "Si", "Ge", "Ge", "Ge", "Ge", "Ge", "Si", "Ge", "Si", "Si", "Si", "Ge", "Ge", "Ge", "Ge", "Ge", "Si", "Si", "Ge", "Ge", "Ge", "Si", "Si", "Ge", "Ge", "Ge", "Si", "Ge"], "positions_A": [[0.0, 0.0, 0.688], [1.998, 0.0, 2.065], [1.998, 1.998, 3.441], [0.0, 1.998, 4.817], [0.0, 0.0, 6.194], [1.998, 0.0, 7.57], [1.998, 1.998, 8.946], [0.0, 1.998, 10.323], [0.0, 3.995, 0.688], [1.998, 3.995, 2.065], [1.998, 5.993, 3.441], [0.0, 5.993, 4.817], [0.0, 3.995, 6.194], [1.998, 3.995, 7.57], [1.998, 5.993, 8.946], [0.0, 5.993, 10.323], [3.995, 0.0, 0.688], [5.993, 0.0, 2.065], [5.993, 1.998, 3.441], [3.995, 1.998, 4.817], [3.995, 0.0, 6.194], [5.993, 0.0, 7.57], [5.993, 1.998, 8.946], [3.995, 1.998, 10.323], [3.995, 3.995, 0.688], [5.993, 3.995, 2.065], [5.993, 5.993, 3.441], [3.995, 5.993, 4.817], [3.995, 3.995, 6.194], [5.993, 3.995, 7.57], [5.993, 5.993, 8.946], [3.995, 5.993, 10.323]]}, "structure_after_relaxing": {"cell_A": [[7.99, 0.0, 0.0], [0.0, 7.99, 0.0], [0.0, 0.0, 11.018]], "symbols": ["Ge", "Ge", "Ge", "Si", "Si", "Ge", "Ge", "Ge", "Ge", "Ge", "Si", "Ge", "Si", "Si", "Si", "Ge", "Ge", "Ge", "Ge", "Ge", "Si", "Si", "Ge", "Ge", "Ge", "Si", "Si", "Ge", "Ge", "Ge", "Si", "Ge"], "positions_A": [[0.004, -0.017, 0.681], [1.989, -0.03, 2.094], [1.968, 1.989, 3.489], [-0.003, 2.0, 4.881], [-0.028, 0.01, 6.192], [1.994, -0.026, 7.542], [1.993, 2.025, 8.922], [-0.005, 1.999, 10.332], [-0.031, 4.015, 0.706], [1.994, 4.023, 2.1], [1.993, 5.999, 3.468], [-0.003, 5.989, 4.826], [0.025, 3.984, 6.198], [1.967, 4.021, 7.563], [1.989, 5.968, 8.911], [-0.005, 5.992, 10.27], [3.991, -0.014, 0.687], [6.001, -0.028, 2.093], [6.024, 2.025, 3.468], [4.0, 1.974, 4.861], [4.024, -0.016, 6.212], [5.997, -0.027, 7.54], [5.996, 1.967, 8.914], [3.999, 2.003, 10.327], [4.026, 4.01, 0.712], [5.997, 4.023, 2.1], [5.998, 5.968, 3.447], [4.0, 6.016, 4.803], [3.968, 4.011, 6.219], [6.023, 4.021, 7.562], [6.0, 6.02, 8.905], [3.999, 5.988, 10.265]]}}, "superlattice_before_relaxing": {"cell_A": [[7.99, 0.0, 0.0], [0.0, 7.99, 0.0], [0.0, 0.0, 33.637]], "symbols": ["Ge", "Ge", "Ge", "Ge", "Ge", "Ge", "Ge", "Ge", "Ge", "Ge", "Ge", "Ge", "Ge", "Ge", "Ge", "Ge", "Ge", "Ge", "Ge", "Ge", "Ge", "Ge", "Ge", "Ge", "Ge", "Ge", "Ge", "Ge", "Ge", "Sn", "Ge", "Ge", "Ge", "Ge", "Ge", "Ge", "Ge", "Ge", "Ge", "Ge", "Ge", "Ge", "Ge", "Ge", "Ge", "Ge", "Ge", "Ge", "Ge", "Ge", "Ge", "Si", "Si", "Ge", "Ge", "Ge", "Ge", "Ge", "Si", "Ge", "Si", "Si", "Si", "Ge", "Ge", "Ge", "Ge", "Ge", "Si", "Si", "Ge", "Ge", "Ge", "Si", "Si", "Ge", "Ge", "Ge", "Si", "Ge", "Ge", "Ge", "Ge", "Si", "Ge", "Ge", "Si", "Ge", "Ge", "Ge", "Ge", "Ge", "Ge", "Si", "Si", "Ge"], "positions_A": [[0.017, 0.0, 0.736], [1.998, 0.0, 2.139], [1.998, 1.981, 3.542], [0.016, 1.981, 4.967], [0.001, 0.0, 6.42], [1.998, 0.0, 7.842], [1.998, 1.997, 9.264], [0.016, 1.981, 10.717], [0.0, 3.995, 0.714], [1.998, 3.995, 2.138], [1.998, 6.009, 3.542], [0.016, 6.009, 4.967], [0.085, 3.995, 6.338], [1.998, 3.995, 7.833], [1.998, 5.993, 9.264], [0.016, 6.009, 10.717], [3.978, 0.0, 0.735], [5.993, 0.0, 2.139], [5.993, 1.997, 3.564], [3.979, 1.981, 4.967], [3.995, 0.0, 6.42], [5.993, 7.99, 7.851], [5.993, 1.913, 9.345], [3.979, 1.981, 10.717], [3.995, 3.995, 0.714], [5.993, 3.995, 2.139], [5.993, 5.993, 3.564], [3.979, 6.009, 4.967], [3.911, 3.995, 6.338], [5.993, 3.995, 7.842], [5.993, 6.077, 9.345], [3.979, 6.009, 10.717], [0.017, 0.0, 12.142], [1.998, 0.0, 13.545], [1.998, 1.981, 14.948], [0.016, 1.981, 16.374], [0.0, 3.995, 12.12], [1.998, 3.995, 13.545], [1.998, 6.009, 14.948], [0.016, 6.009, 16.374], [3.978, 0.0, 12.142], [5.993, 0.0, 13.545], [5.993, 1.997, 14.97], [3.979, 1.981, 16.374], [3.995, 3.995, 12.12], [5.993, 3.995, 13.545], [5.993, 5.993, 14.97], [3.979, 6.009, 16.374], [0.004, 7.973, 17.791], [1.989, 7.961, 19.203], [1.968, 1.989, 20.599], [7.987, 2.0, 21.99], [7.962, 0.01, 23.301], [1.994, 7.964, 24.652], [1.993, 2.025, 26.031], [7.985, 1.999, 27.442], [7.959, 4.015, 17.816], [1.994, 4.023, 19.21], [1.993, 5.999, 20.577], [7.987, 5.989, 21.936], [0.025, 3.984, 23.307], [1.967, 4.021, 24.672], [1.989, 5.968, 26.021], [7.986, 5.992, 27.38], [3.991, 7.977, 17.797], [6.001, 7.962, 19.203], [6.024, 2.025, 20.578], [4.0, 1.974, 21.97], [4.024, 7.974, 23.321], [5.997, 7.963, 24.65], [5.996, 1.967, 26.024], [3.999, 2.003, 27.436], [4.026, 4.01, 17.821], [5.997, 4.023, 19.21], [5.998, 5.968, 20.556], [4.0, 6.016, 21.913], [3.968, 4.011, 23.328], [6.023, 4.021, 24.672], [6.0, 6.02, 26.014], [3.999, 5.988, 27.374], [0.004, 7.973, 28.809], [1.989, 7.961, 30.221], [1.968, 1.989, 31.617], [7.987, 2.0, 33.008], [7.959, 4.015, 28.834], [1.994, 4.023, 30.228], [1.993, 5.999, 31.595], [7.987, 5.989, 32.954], [3.991, 7.977, 28.815], [6.001, 7.962, 30.221], [6.024, 2.025, 31.596], [4.0, 1.974, 32.988], [4.026, 4.01, 28.839], [5.997, 4.023, 30.228], [5.998, 5.968, 31.574], [4.0, 6.016, 32.931]]}, "superlattice_after_relaxing": {"cell_A": [[7.99, 0.0, 0.0], [0.0, 7.99, 0.0], [0.0, 0.0, 33.637]], "symbols": ["Ge", "Ge", "Ge", "Ge", "Ge", "Ge", "Ge", "Ge", "Ge", "Ge", "Ge", "Ge", "Ge", "Ge", "Ge", "Ge", "Ge", "Ge", "Ge", "Ge", "Ge", "Ge", "Ge", "Ge", "Ge", "Ge", "Ge", "Ge", "Ge", "Sn", "Ge", "Ge", "Ge", "Ge", "Ge", "Ge", "Ge", "Ge", "Ge", "Ge", "Ge", "Ge", "Ge", "Ge", "Ge", "Ge", "Ge", "Ge", "Ge", "Ge", "Ge", "Si", "Si", "Ge", "Ge", "Ge", "Ge", "Ge", "Si", "Ge", "Si", "Si", "Si", "Ge", "Ge", "Ge", "Ge", "Ge", "Si", "Si", "Ge", "Ge", "Ge", "Si", "Si", "Ge", "Ge", "Ge", "Si", "Ge", "Ge", "Ge", "Ge", "Si", "Ge", "Ge", "Si", "Ge", "Ge", "Ge", "Ge", "Ge", "Ge", "Si", "Si", "Ge"], "positions_A": [[-0.019, 0.02, 0.695], [1.991, -0.001, 2.09], [1.997, 1.966, 3.532], [0.021, 1.975, 4.972], [0.002, 0.001, 6.431], [1.999, -0.001, 7.848], [1.998, 1.996, 9.268], [0.022, 1.977, 10.725], [-0.003, 3.973, 0.728], [1.991, 3.995, 2.155], [1.99, 6.023, 3.532], [0.021, 6.014, 4.978], [0.088, 3.993, 6.341], [1.999, 3.995, 7.838], [1.998, 5.994, 9.27], [0.022, 6.014, 10.728], [4.014, -0.01, 0.723], [5.999, -0.002, 2.154], [5.993, 1.994, 3.577], [3.974, 1.975, 4.97], [3.994, -0.002, 6.426], [5.992, 7.99, 7.859], [5.993, 1.909, 9.357], [3.974, 1.976, 10.724], [3.998, 4.003, 0.756], [5.999, 3.995, 2.163], [6.001, 5.994, 3.578], [3.974, 6.014, 4.964], [3.908, 3.996, 6.337], [5.992, 3.995, 7.849], [5.993, 6.081, 9.359], [3.974, 6.014, 10.727], [0.031, 0.001, 12.167], [2.0, 0.003, 13.608], [2.0, 2.019, 14.992], [-0.01, 2.014, 16.389], [0.003, 3.994, 12.12], [2.001, 3.993, 13.541], [2.003, 5.972, 14.982], [-0.01, 5.978, 16.369], [3.965, 0.002, 12.164], [5.992, 0.003, 13.544], [5.991, 2.003, 14.961], [4.006, 2.011, 16.396], [3.993, 3.993, 12.116], [5.99, 3.993, 13.533], [5.989, 5.989, 14.951], [4.006, 5.982, 16.39], [-0.005, 7.983, 17.766], [1.985, 7.969, 19.185], [1.965, 1.985, 20.602], [7.987, 2.0, 21.993], [7.962, 0.008, 23.296], [1.993, 7.963, 24.642], [1.992, 2.025, 26.021], [7.986, 1.996, 27.437], [7.96, 4.005, 17.816], [1.993, 4.016, 19.214], [1.992, 6.004, 20.563], [7.988, 5.99, 21.927], [0.025, 3.987, 23.302], [1.966, 4.024, 24.666], [1.988, 5.969, 26.012], [7.987, 5.997, 27.371], [4.001, 7.991, 17.792], [6.006, 7.97, 19.2], [6.027, 2.025, 20.582], [4.0, 1.973, 21.969], [4.024, 7.973, 23.315], [5.997, 7.962, 24.641], [5.996, 1.965, 26.016], [3.997, 2.002, 27.427], [4.026, 3.998, 17.829], [5.999, 4.017, 19.21], [6.0, 5.968, 20.546], [3.999, 6.019, 21.901], [3.967, 4.014, 23.321], [6.024, 4.023, 24.666], [6.001, 6.023, 26.007], [3.997, 5.989, 27.363], [0.007, 7.971, 28.813], [1.996, 7.958, 30.233], [1.971, 2.004, 31.612], [7.979, 2.007, 32.977], [7.957, 4.017, 28.82], [1.993, 4.026, 30.211], [1.998, 5.985, 31.601], [7.98, 5.981, 32.938], [3.987, 7.975, 28.807], [5.994, 7.959, 30.214], [6.019, 2.03, 31.576], [4.006, 2.008, 32.982], [4.027, 4.012, 28.825], [5.996, 4.026, 30.211], [5.992, 5.962, 31.567], [4.005, 5.98, 32.941]]}, "run_times": ["r²SCAN+rVV10 relaxation of a strained layer in VASP, 2 runs (32 atoms): 1,752 to 2,131 s each on 16 vCPUs (AMD EPYC, Intel Xeon).", "r²SCAN and HSE06 levels of a strained layer in VASP, 2 runs (32 atoms): 2,561 to 4,254 s each on 16 vCPUs (AMD EPYC).", "r²SCAN levels of a strained layer, without and with spin–orbit coupling, in VASP, 2 runs (32 atoms): 534 to 918 s each on 16 vCPUs (AMD EPYC, Intel Xeon).", "r²SCAN relaxation of the superlattice in VASP (96 atoms): 1,441 s on 60 vCPUs (AMD EPYC)."]}